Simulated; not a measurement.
{"formula": "K4ScNp3O12", "space_group": "C2/m", "property": "Mössbauer parameters", "of": {"nucleus": "237Np"}, "method": {"name": "r²SCAN", "program": "dft", "known_error": "In our tests its isomer shifts missed 6 measured ones by 6 mm/s on average, of a range of 92."}, "notes": ["The parameters are for atoms at rest. They are calculated with harder PAW data than usual. Velocities are for the γ ray of 59.54 keV. They are calculated without the U, on the structure and in the magnetic order that r²SCAN+U gave. The coupling is eQVzz, for the ground level's tabulated quadrupole moment Q of +3886 mb (Stone, IAEA, INDC(NDS)-0833, 2021). A site's number counts its element's sites in the structure's order.", "The isomer shift is against NpAl₂, from the density at the nucleus by a straight line that is fitted to the measured shifts of 6 sites. So few sites, of which only one is in a metal, make the known error itself unsure. The one of Np(VI) was missed by 16 mm/s when it was left out of the fit. We haven't compared this nucleus's calculated couplings with measured ones.", "Spin–orbit coupling is left out, which can move the gradients at and beside Np. In our tests it moved some heavy elements' by next to nothing, and Bi's in Bi₂Se₃ by over half.", "The gradients are those of the magnetic state, whose order, uneven filling of the orbitals or slight distortion can give a site a gradient or an asymmetry that the structure's symmetry forbids.", "The line was fitted to shifts from −57 to +35 mm/s, so one outside that range may be further off.", "The remaining notes are on the crystal's structure and ground state.", "The ground state's moments on neptunium are the spins alone, without the orbital moments that spin–orbit coupling brings. The real moments on neptunium, and their order, may be quite different, or they may vanish.", "With spin–orbit coupling a gap in r²SCAN+U is usually too narrow, so it needn't be nearer the real one than the gap without.", "r²SCAN+U can choose the wrong magnetic order, or give one to a crystal that really has none.", "With a U, an order of the f orbitals can distort a crystal far more than it really does."], "caution": "The crystal's structure or ground state is in some doubt; see the notes after the results.", "structure": {"cell": {"a": 11.88, "b": 8.432, "c": 8.41, "beta": 134.84}, "sites": [["K", "4e", 0.25, 0.25, 0], ["K", "4f", 0.25, 0.25, 0.5], ["Sc", "2a", 0, 0, 0], ["Np", "2b", 0, 0.5, 0], ["Np", "2c", 0, 0, 0.5], ["Np", "2d", 0, 0.5, 0.5], ["O", "4g", 0, 0.2575, 0], ["O", "4h", 0, 0.2608, 0.5], ["O", "4i", 0.0009, 0, 0.2616], ["O", "4i", 0.2569, 0, 0.2549], ["O", "4i", 0.2583, 0, 0.7637], ["O", "4i", 0.496, 0, 0.7472]], "relaxed_in": "r²SCAN+U (U = 1 eV on Np)", "starting_structure": "a calculated one from the Alexandria database"}, "values": {"sites": {"Np1": {"isomer_shift_mm_per_s": -62, "quadrupole_coupling_mm_per_s": null}, "Np2": {"isomer_shift_mm_per_s": -38, "quadrupole_coupling_mm_per_s": null}, "Np3": {"isomer_shift_mm_per_s": -62, "quadrupole_coupling_mm_per_s": null}}, "mean_isomer_shift_mm_per_s": -54}, "ground_state": {"method": "r²SCAN+U", "program": "dft", "energy_above_hull_meV_per_atom": 20, "magnetic_order": "ferrimagnetic", "kind_of_order_is_decided_in_this_method": false}, "notes_on_the_results": {"notes": ["At Np1 the calculation gives a quadrupole coupling eQVzz of +14.52 mm/s, from Vzz = +7.42 along b (towards a neighbouring O) and η = 0.66, with Vzz in 10²¹ V/m².", "At Np2 the calculation gives a quadrupole coupling eQVzz of +28.59 mm/s, from Vzz = +14.6 towards a neighbouring O and η = 0.13, with Vzz in 10²¹ V/m².", "At Np3 the calculation gives a quadrupole coupling eQVzz of −13.38 mm/s, from Vzz = −6.84 at 89° to its shortest bond (to O) and η = 0.88, with Vzz in 10²¹ V/m².", "No quadrupole coupling is given as a value, since the f shell may be partly filled, and this calculation can't be relied on for which of its orbitals are filled.", "No hyperfine field is given, since at Np it usually comes mostly from the 5f electrons' orbital moment, which needs spin–orbit coupling.", "The remaining notes are on the crystal's structure and ground state.", "The crystal's structure is within 0.1 Å of space group I4/mmm.", "The crystal's relaxation began in space group Im-3m with 20 atoms in the primitive cell, and didn't keep that symmetry.", "The magnetic order is undecided, since the lowest states are too close to rank with confidence.", "The electrons with a U may settle in several states, and this is the lowest that a search found in this cell."]}, "run_times": {"this_property": ["r²SCAN single point, 2 runs (20 atoms, spin-polarised): 29 s (48 k-points) and 47 s (5×5×5 k-mesh) on 16 vCPUs (Intel Xeon).", "r²SCAN single point with electric field gradients (20 atoms, 5×5×5 k-mesh, spin-polarised, 800 eV cutoff): 76 s on 16 vCPUs (Intel Xeon).", "Together these used 41 vCPU-minutes."]}}